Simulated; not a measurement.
{"formula": "LiPr2IrO6", "space_group": "P2_1/c", "property": "magnetic ground state among collinear orders", "method": {"name": "r²SCAN", "program": "our DFT code", "known_error": "On insulators without a U in our tests, it told rightly whether a magnet has a net moment or is an antiferromagnet in 124 of 135, missed measured ordered moments by 0.4 μB on average, and gave an order to 9 of 22 that really have none. Its competing phases and elements may have used one too. Put on one zero, their energies agreed within 0.13 meV per atom in nine of ten, but about one magnetic run in fifty ended in another state."}, "notes": ["The moments are spins alone, and a site's is that within a sphere whose radius is about 0.4 of its atom's shortest bond. That holds only a third to three quarters of a 4d or 5d ion's spin.", "A label such as O1 counts that element's sites, in the structure's order.", "The values with spin–orbit coupling rest on a further run, with no atom moved and the spins started along c. All the others leave it out. That run, and the one without it on the same k-points, are VASP's in r²SCAN, since our DFT code can't add it with our PAW files that hold 4f electrons in the core. VASP's hold them there too.", "Pr is calculated as trivalent, with its 4f electrons held in the core, so their moment and levels are left out. Its PAW file is pslibrary's, regenerated with an added f projector that was set by agreement with VASP.", "Pr's filled 4f level can really lie above the anions' bands, and narrow the gap greatly.", "The ground state's values with spin–orbit coupling are our DFT code's without it, plus the changes that VASP finds in r²SCAN, since our DFT code can't add it with our PAW files that hold 4f electrons in the core.", "The magnetic orders were compared without spin–orbit coupling, which is strong on Ir, and can change which is lowest."], "caution": "Some of these results are doubtful; see the notes after them.", "values": {"magnetic_order_without_4f_moments": "antiferromagnetic", "kind_of_order_is_decided_in_this_method": true, "net_moment_without_4f_moments_μB_per_formula_unit": 0.0, "site_moments_without_4f_moments_μB": {"Ir": [0.8, -0.8], "O1": [0.07, -0.07], "O2": [0.18, -0.18], "O3": [0.06, -0.06]}, "with_spin_orbit": {"sizes_of_spin_moments_without_4f_moments_μB": {"Ir": 0.72, "O": {"from": 0.06, "to": 0.16}}}, "without_it_on_the_same_k_points": {"sizes_of_spin_moments_without_4f_moments_μB": {"Ir": 0.81, "O": {"from": 0.06, "to": 0.18}}}, "list_of_orders": [{"order": "the ground state's order (spins opposed in none of the Ir–Ir pairs at 5.45 Å, half at 5.51 Å and all at 5.71 Å)", "energy_meV_per_magnetic_atom": -3.1}, {"order": "spins opposed in all of the Ir–Ir pairs at 5.45 Å, half at 5.51 Å and all at 5.71 Å", "energy_meV_per_magnetic_atom": -1.0}, {"order": "parallel spins", "energy_meV_per_magnetic_atom": 0}, {"order": "spins opposed in all of the Ir–Ir pairs at 5.45 Å, all at 5.51 Å and none at 5.71 Å", "energy_meV_per_magnetic_atom": 3.3}]}, "structure": {"cell": {"a": 5.446, "b": 5.708, "c": 9.432, "beta": 123.65}, "sites": [["Li", "2a", 0, 0, 0], ["Pr", "4e", 0.2316, 0.0639, 0.7459], ["Ir", "2d", 0.5, 0, 0.5], ["O", "4e", 0.1586, 0.1942, 0.4537], ["O", "4e", 0.2726, 0.7183, 0.4558], ["O", "4e", 0.3367, 0.0221, 0.2524]], "relaxed_in": "r²SCAN", "starting_structure": "a measured one from the Crystallography Open Database"}, "ground_state": {"method": "r²SCAN", "program": "our DFT code", "energy_above_hull_meV_per_atom": 0}, "notes_on_the_results": {"notes": ["By their coarse meshes of k-points, the list's energies can be several meV off.", "Spins are parallel out to 5.45 Å, and opposed in half of the Ir–Ir pairs at 5.51 Å and in half at 5.62 Å. The spins form (010) layers 2.9 Å apart, two up and two down.", "This is the lowest state found from nine collinear starts. The list's distances and energies, per Ir, are from rougher runs with fewer k-points, on the structure relaxed from parallel spins. With the two compared states relaxed and with the full k-points, this state lies 3.5 meV per Ir below parallel spins. The list leaves out further states, from +7.4 up.", "The ground state's band edges weren't searched for again with spin–orbit coupling, so its gap with that may be too wide.", "Without a U, the gap in r²SCAN of a compound with moments on an open d shell can be several times too narrow.", "By the formula's charges, its Ir has four 5d electrons, and in an octahedron spin–orbit coupling usually leaves such an ion with no moment (J = 0). So the real crystal may well have no moments on Ir, and no order of them. In our tests K₂OsBr₆ and Ba₂YIrO₆ kept their moments even with the coupling, though both are really non-magnetic (Warzanowski et al., doi:10.1103/PhysRevB.108.125120, 2023; and Hammerath et al., arXiv:1707.06027, 2017)."]}}